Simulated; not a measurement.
{"formula": "Cs4LaCe3S8", "space_group": "R-3m", "property": "effective masses", "method": {"name": "r²SCAN+rVV10 without spin–orbit coupling or phonons, as the bare bands' conductivity masses, averaged over each edge's carriers at 300 K", "program": "The DFT code and BoltzTraP2 26.3.1", "known_error": "We have no test on magnets or on bands as narrow as its holes', whose masses depend strongly on the functional, and whose real carriers often hop as small polarons."}, "notes": ["A carrier's mass is the harmonic mean over directions.", "The distance to the next band is the least at one k-point, among the states within 0.1 eV of the edge.", "A density-of-states mass is that of one band with both spins which would hold as many carriers.", "Spin–orbit coupling splits a degenerate valence top, and can make the holes' density-of-states mass lighter.", "The moments are held in their order, which a real crystal may have lost at 300 K. Another order, even of nearly the same energy, can halve or double a heavy mass.", "Values are capped at 50 mₑ. A heavier mass is only rough, and the interpolation's noise can make it far too light.", "The calculated cell is nearly 4 copies of a smaller one. That folds the bands, so the next band can be the same one, brought from another wavevector.", "The remaining notes are on the crystal's structure and ground state.", "r²SCAN leaves the 4f electron of trivalent Ce at the Fermi level, which can make an insulator a metal. A partly filled 4f shell has several states in r²SCAN, and a calculation can end in one that is up to 0.1 eV per atom above the lowest.", "Beside the open 4f shell of trivalent Ce, Eu or Yb, the gap in r²SCAN+rVV10 usually opens at the 4f levels, and was 4 to 8 times too narrow in our tests on five oxides.", "r²SCAN+rVV10 can choose the wrong magnetic order, or give one to a crystal that really has none."], "caution": "Some of these results are doubtful; see the notes after them.", "structure": {"cell": {"a": 8.542, "c": 24.077}, "sites": [["Cs", "3a", 0, 0, 0], ["Cs", "9e", 0.5, 0, 0], ["La", "3b", 0, 0, 0.5], ["Ce", "9d", 0.5, 0, 0.5], ["S", "6c", 0, 0, 0.2291], ["S", "18h", 0.1654, 0.8346, 0.1039]], "relaxed_in": "r²SCAN+rVV10", "starting_structure": "a calculated one from the Alexandria database"}, "values": {"electron_mass_mₑ": 0.72, "electron_masses_by_direction_mₑ": {"in the ab plane": 0.73, "along c": 0.71}, "electron_density_of_states_mass_mₑ": 0.94, "effective_density_of_conduction_states_at_300_K_per_cm3": 2.3e+19, "distance_to_the_next_conduction_band_of_its_spin_eV": 0.0, "distance_to_the_conduction_bottom_of_the_other_spin_eV": 0.08, "hole_mass_mₑ": "over 50", "hole_masses_by_direction_mₑ": {"in the ab plane": "over 50", "along c": "over 50"}, "hole_density_of_states_mass_mₑ": 21, "effective_density_of_valence_states_at_300_K_per_cm3": 2.5e+21, "distance_to_the_next_valence_band_of_its_spin_eV": 0.0, "distance_to_the_valence_top_of_the_other_spin_eV": 2.04}, "ground_state": {"method": "r²SCAN+rVV10", "program": "dft", "energy_above_hull_meV_per_atom": 3, "magnetic_order": "ferromagnetic", "kind_of_order_is_decided_in_this_method": false}, "notes_on_the_results": {"notes": ["Three bands of one spin meet at the conduction bottom, to within 5 meV.", "Holes: 120 mₑ in the ab plane and 1400 along c, with a harmonic mean of 170. Their density-of-states mass, that of one band with both spins which would hold as many carriers as all their valleys do, is 21.5 mₑ. Two bands of one spin meet at the edge, to within 5 meV. The other spin's edge lies about 2.04 eV lower.", "The gap of these bands, 0.68 eV, is well under HSE06's, 2.86, so their edges may be other states than the real ones, or have other shapes.", "The conduction band may be cerium's 4f, which r²SCAN misplaces.", "The remaining notes are on the crystal's structure and ground state.", "The magnetic order is undecided, since the lowest states are too close to rank with confidence."]}, "run_times": {"this_property": ["r²SCAN+rVV10 single point with band energies, 6 runs (16 atoms, 108 k-points, spin-polarised): from 1.8 min (bands at 17 k-points) to 5.7 min (bands at 320 k-points) on 16 vCPUs (Intel Xeon), summing to 19 min.", "BoltzTraP2, band interpolation and Boltzmann transport (16 atoms, 15 bands, 171 irreducible k-points): 9 s on 4 vCPUs (AMD EPYC).", "Together these used 5.2 vCPU-hours."]}}